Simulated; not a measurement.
{"formula": "GaPuF6", "space_group": "R-3m", "property": "refractive index and optical absorption", "method": {"name": "r²SCAN by independent particles, moved to HSE06's gap, without excitons, local fields, phonons or spin–orbit coupling", "program": "dft", "known_error": "We have no test on magnets, and in our tests on 54 other crystals with direct gaps over 1.2 eV, it missed the refractive index measured below the gap by 3% on average."}, "notes": ["Spin–orbit coupling, which is left out, splits a partly filled f shell, and may change the gap and this spectrum markedly.", "The onsets share the error of HSE06's gap. We have no test on such magnets, and in our tests on four magnetic dioxides of actinides HSE06 missed the measured gap by 0.3 eV on average.", "The remaining notes are on the crystal's structure and ground state.", "A partly filled 5f shell has several states in r²SCAN, and a calculation can end in one that is up to 0.1 eV per atom above the lowest, with another gap and another ranking of the magnetic orders. An order of the 5f electrons can distort a crystal far more here than it really does: in our tests it strained a cubic one by 3.5%.", "r²SCAN puts the filled 5f levels of plutonium too high and the empty ones too low, so the real gap may be much wider than r²SCAN's, as it was by 1.5 to 2 eV in our tests of three dioxides.", "r²SCAN can choose the wrong magnetic order, or give one to a crystal that really has none."], "caution": "Some of these results are doubtful; see the notes after them.", "values": {"refractive_index_at_long_wavelengths": 1.41, "electronic_permittivity": 1.98, "refractive_index_at_589_nm": 1.41, "refractive_index_at_589_nm_by_polarisation": {"across c": 1.41, "along c": 1.42}, "birefringence_at_long_wavelengths": 0.01, "birefringence_at_589_nm": 0.011, "abbe_number": 72, "onset_of_direct_absorption_at_1_per_μm_eV": 3.76, "onset_above_band_gap_eV": 0.02, "onset_of_direct_absorption_at_10_per_μm_eV": 7.05, "direct_absorption_at_589_nm_per_μm": 0, "efficiency_of_an_ideal_solar_cell_0.5_μm_thick_by_direct_absorption_percent": 0.3}, "structure": {"cell": {"a": 5.77, "c": 15.116}, "sites": [["Ga", "3a", 0, 0, 0], ["Pu", "3b", 0, 0, 0.5], ["F", "18h", 0.1538, 0.8462, 0.0725]], "relaxed_in": "r²SCAN", "starting_structure": "a calculated one from the Alexandria database"}, "ground_state": {"method": "r²SCAN", "program": "dft", "energy_above_hull_meV_per_atom": 93, "magnetic_order": "ferromagnetic", "kind_of_order_is_decided_in_this_method": false}, "notes_on_the_results": {"notes": ["Every transition is moved up by 2.90 eV, which makes the least direct gap 3.74 eV, as in HSE06. That is also its band gap. The calculated cell, of 16 atoms, is nearly 2 copies of a smaller one, whose bands it folds together, so the least direct gap here may be an indirect gap of that smaller cell.", "The transition across r²SCAN's least direct gap is forbidden or nearly so: its Kane energy 2|p|²/m is under 0.01 eV. No transition at that point up to 3.0 eV higher has a mean Kane energy of 1 eV.", "The polarisations' onsets lie close together: their spread, from where one reaches 1 per μm to where all do, is 0.03 eV.", "Up to 11 eV, the mean ε₂, smoothed by 0.1 eV, has peaks of 0.70 at 7.4 eV, 0.90 at 8.4 eV and 0.40 at 10.2 eV.", "The shift exceeds the gap that it corrects, so the strength of the absorption near the edge is uncertain. Where that absorption is strong, the index is uncertain too, even at long wavelengths. In a magnet one shift for all transitions is crude, and those within an ion's own shell, which colour many such crystals, are missing. With Pu, spin–orbit coupling could lower the edge by anything from almost nothing to about 1.2 eV, and no value from this spectrum is corrected for that. If p, d or f levels of Pu form a band edge, spin–orbit coupling mixes them, which can brighten a weak or forbidden transition, though not one that parity forbids. r²SCAN misplaces the f levels of Pu, so the transitions from or to them are unreliable.", "The remaining notes are on the crystal's structure and ground state.", "The crystal's relaxation began in space group Fm-3m with 8 atoms in the primitive cell, and didn't keep that symmetry.", "The ground state's moments on plutonium are the spins alone, without the orbital moments that spin–orbit coupling brings. The real moments on plutonium, and their order, may be quite different, or they may vanish.", "The magnetic order is undecided, since the lowest states are too close to rank with confidence.", "The gap depends on the order: in r²SCAN and on the same k-points, another state, with opposed spins and no net moment, has a gap that is 0.06 eV wider."]}, "run_times": {"this_property": ["HSE06 single point with band energies, 2 runs (16 atoms, 32 k-points, bands at 1 k-point, spin-polarised): 2.0 to 2.5 min each on 16 vCPUs.", "PBEsol+U single point, 2 runs (16 atoms, 16 k-points, spin-polarised): 5 to 7 s each on 4 vCPUs (AMD EPYC).", "PBEsol+U search for the lowest filling of the orbitals (16 atoms, 16 k-points, spin-polarised, light settings): 67 s on 4 vCPUs (AMD EPYC).", "r²SCAN single point with independent-particle optics, 2 runs (16 atoms, 320 k-points, spin-polarised): 65 s (1 k-point for the optics, 47 empty bands) and 5.0 min (82 empty bands, k·p interpolation between the k-points) on 16 vCPUs.", "Together these used 2.9 vCPU-hours."]}}